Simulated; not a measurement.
{"formula": "Cs3RhF7", "space_group": "P4/mbm", "property": "relaxed structure and formation energy", "method": {"name": "r²SCAN", "program": "dft", "known_error": "On oxides and halides in our tests, it missed measured formation enthalpies by 0.07 eV per atom and volumes by 1% on average. Its competing phases and elements may have used any of our builds. Put on one zero, their energies agreed within 0.13 meV per atom in nine of ten, but about one magnetic run in fifty ended in another state."}, "notes": ["A learned potential took the relaxation's first steps, and DFT finished it. No distortion of lower symmetry was looked for, except any that an order of spins or orbitals brings, so the crystal may be unstable against one.", "The hull is built from a list of measured and predicted phases of these elements, in the same method. Most of those were relaxed by a learned potential and then loosely by DFT, which in a few left the potential's cell as it was.", "In our tests the cohesive energies of 22 transition metals missed by 0.4 eV per atom on average, and a compound carries its elements' errors in proportion.", "A label such as Cs1 counts that element's sites, in the structure's order.", "The formation energy is relative to bcc Cs, fcc Rh and F₂ molecules.", "Our list of phases has no other structure of this formula, so none was compared.", "The calculation leaves out spin–orbit coupling, which is strong on Rh, and can change or remove the moments, and with them the order and any gap.", "r²SCAN can choose the wrong magnetic order, or give one to a crystal that really has none."], "caution": "Some of these results are doubtful; see the notes after them.", "values": {"formation_energy_eV_per_atom": -2.546, "energy_above_hull_meV_per_atom": 0, "cohesive_energy_eV_per_atom": 3.79, "band_gap_eV": 0.45, "gap_is_direct": true, "least_direct_gap_eV": 0.45, "density_g_per_cm3": 4.71, "volume_Å3_per_atom": 20.34, "magnetic_order": "ferromagnetic", "kind_of_order_is_decided_in_this_method": false, "net_moment_μB_per_formula_unit": 1.0, "dimensions_of_bonding": 3, "is_polar": false, "nearest_neighbours_Å": {"Rh–F": 1.9, "Cs–F": 2.96}, "neighbours": {"Cs1": "14 F (4 at 3.16, 2 at 3.17 and 8 at 3.65 Å)", "Cs2": "10 F at 2.96 to 3.18 Å", "Rh": "6 F (2 at 1.90 and 4 at 1.93 Å) [RhF₆ octahedron]", "F1": "6 Cs (4 at 3.06 and 2 at 3.17 Å)", "F2": "1 Rh at 1.90 Å and 4 Cs (2 at 3.16 and 2 at 3.18 Å)", "F3": "1 Rh at 1.93 Å and 5 Cs (1 at 2.96, 2 at 3.17 and 2 at 3.65 Å)"}, "shortest_distances_of_other_pairs_Å": {"Cs–Rh": 3.88}, "lowest_mixture_of_other_formulas": [{"formula": "Cs2RhF6", "space_group": "P-3m1", "share_of_atoms": 0.818, "formation_energy_eV_per_atom": -2.474, "structure_is_from": "the Materials Project"}, {"formula": "CsF", "space_group": "Fm-3m", "share_of_atoms": 0.182, "formation_energy_eV_per_atom": -2.856, "structure_is_from": "the Materials Project"}], "energy_above_that_mixture_meV_per_atom": -2}, "structure": {"cell": {"a": 8.408, "c": 6.33}, "sites": [["Cs", "2a", 0, 0, 0], ["Cs", "4h", 0.188, 0.688, 0.5], ["Rh", "2d", 0, 0.5, 0], ["F", "2b", 0, 0, 0.5], ["F", "4g", 0.1599, 0.6599, 0], ["F", "8k", 0.386, 0.886, 0.2166]], "relaxed_in": "r²SCAN", "before_relaxation": {"source": "a calculated one from the Alexandria database", "space_group": "P4/mbm", "cell": {"a": 8.629, "c": 6.378}, "sites": [["Cs", "2a", 0, 0, 0], ["Cs", "4h", 0.1913, 0.6913, 0.5], ["Rh", "2d", 0, 0.5, 0], ["F", "2b", 0, 0, 0.5], ["F", "4g", 0.1602, 0.6602, 0], ["F", "8k", 0.3887, 0.8887, 0.2201]]}}, "notes_on_the_results": {"notes": ["The lowest orders that were compared lie within 1 meV per magnetic atom of each other, so in this method the crystal would order only below about 10 K, if at all, unless other pairs of spins couple more strongly.", "The relaxed crystal is itself among the listed phases, one from Alexandria.", "The magnetic order is undecided, since the lowest states are too close to rank with confidence.", "The band gap is direct, at Z. Both edges of the gap belong to the minority spin.", "Without a U, the gap in r²SCAN of a compound with moments on an open d shell can be several times too narrow."]}, "run_times": {"relaxation_and_ground_state": ["The learned potential PET-MAD, first guess at the structure, which DFT may not use (22 atoms): 12 s on 4 vCPUs (AMD EPYC).", "r²SCAN single point, 5 runs (22 atoms): from 18 s (54 k-points, light settings) to 29 s (64 k-points, spin-polarised, light settings) on 4 vCPUs (Intel Xeon), summing to 2.0 min.", "r²SCAN single point, 9 runs (spin-polarised): from 6 s (22 atoms, 54 k-points, light settings) to 52 s (44 atoms, 32 k-points, light settings) on 16 vCPUs, summing to 3.3 min.", "r²SCAN relaxation (22 atoms, 54 k-points, spin-polarised, 5 steps): 28 s on 16 vCPUs (Intel Xeon).", "r²SCAN single point with band energies, 3 runs (22 atoms, 96 k-points, spin-polarised): from 11 s (bands at 17 k-points) to 24 s (bands at 56 k-points) on 16 vCPUs, summing to 51 s.", "Together these used 82 vCPU-minutes."]}}